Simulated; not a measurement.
{"formula": "Sr2ZnBiSb", "space_group": "P2_1/m", "property": "Mössbauer parameters", "of": {"nucleus": "121Sb"}, "method": {"name": "r²SCAN+rVV10", "program": "dft", "known_error": "In our tests its isomer shifts missed 16 measured ones by 0.5 mm/s on average, and its quadrupole couplings missed 83 measured ones of various elements, three of them Sb's, by 10% in the median."}, "notes": ["The parameters are for atoms at rest. Velocities are for the γ ray of 37.13 keV. The coupling is eQVzz, for the ground level's tabulated quadrupole moment Q of −543 mb (Stone, IAEA, INDC(NDS)-0833, 2021).", "The isomer shift is against InSb, from the density at the nucleus by a straight line that is fitted to the measured shifts of 16 sites. In our tests that line put InSb itself at +0.47 mm/s, and not at zero. How well it ranks similar crystals hasn't been tested.", "Spin–orbit coupling is left out, which can move the gradients at and beside Bi and Sb. In our tests it moved some heavy elements' by next to nothing, and Bi's in Bi₂Se₃ by over half."], "caution": "The crystal's structure or ground state is in some doubt; see the notes after the results.", "values": {"sites": {"Sb": {"isomer_shift_mm_per_s": 1.21, "quadrupole_coupling_mm_per_s": -9.13, "Vzz_1e21_V_per_m2": 20.8, "asymmetry": 0.51, "Vzz_axis": "towards a neighbouring Zn"}}}, "structure": {"cell": {"a": 6.971, "b": 4.819, "c": 9.698, "beta": 92.96}, "sites": [["Sr", "2e", 0.1832, 0.25, 0.3571], ["Sr", "2e", 0.2537, 0.25, 0.9024], ["Zn", "2e", 0.5186, 0.25, 0.6394], ["Bi", "2e", 0.7059, 0.25, 0.3826], ["Sb", "2e", 0.7567, 0.25, 0.8666]], "relaxed_in": "r²SCAN+rVV10", "starting_structure": "a calculated one from the Alexandria database"}, "ground_state": {"method": "r²SCAN+rVV10", "program": "dft", "energy_above_hull_meV_per_atom": 24, "magnetic_order": "none"}, "notes_on_the_results": {"notes": ["By Löwdin's projections, Sb's valence shell holds 1.52 s and 4.11 p electrons, of which the p orbital along the axis of Vzz holds 1.27 electrons, and the two across it 1.42 each on average. These counts move charge from anions to cations, so they compare only between sites with like neighbours, and to about 0.03 electron. In our tests an imbalance of under 0.2 electron followed the gradient poorly. In a few test crystals an s electron was worth about −19 mm/s of shift, and a p electron +1.", "The remaining notes are on the crystal's structure and ground state.", "The ground state's bands, in r²SCAN+rVV10, touch or overlap only slightly, and that functional can close a real gap.", "Spin–orbit coupling takes the ground state's density of states at the Fermi level from 0.04 to 0.07 per eV per atom."]}, "run_times": {"this_property": ["r²SCAN+rVV10 single point with electric field gradients, 2 runs (10 atoms): 23 s (1,260 k-points) and 34 s (576 k-points) on 16 vCPUs.", "r²SCAN+rVV10 single point (10 atoms, 280 k-points): 11 s on 16 vCPUs (AMD EPYC).", "Together these used 18 vCPU-minutes."]}}